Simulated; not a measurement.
{"formula": "I", "space_group": "Cmce", "property": "relaxed structure and ground state", "method": {"name": "rev-vdW-DF2", "program": "VASP 6.6.1", "in_general": "The crystal is relaxed with density functional theory in VASP, a plane-wave PAW code, using rev-vdW-DF2, a nonlocal van der Waals functional, with spin. DFT starts from a learned potential's guess (PET-MAD or PET-OMat) where that lies near the starting structure, and from the starting structure too where the guess goes far. A few collinear magnetic orders are tried wherever a moment survives, and the relaxation keeps the starting symmetry unless such an order lowers it. All this is at 0 K, for perfectly ordered crystals, without zero-point energy, spin–orbit coupling or a Hubbard U. VASP gives the energies, forces and stresses, and our own optimiser moves the atoms and the cell, with the stress corrected for the finite cutoff.", "caveats": ["Spin–orbit coupling, which is left out, may narrow this gap. In our tests on 207 iodides, pooled over methods from PBE and r²SCAN to hybrids and G₀W₀, it took 0.2 eV off the gap in the median, and up to 0.5."]}, "values": {"volume_Å3_per_atom": 40.2, "density_g_per_cm3": 5.24, "formation_energy_eV_per_atom": 0.0, "band_gap_eV": 0.79, "least_direct_gap_eV": 1.09, "magnetic_order": "none"}, "structure": {"cell": {"a": 7.336, "b": 4.524, "c": 9.689}, "sites": [["I", "8f", 0, 0.1715, 0.1223]], "relaxed_in": "rev-vdW-DF2", "starting_structure": "a measured one from the Crystallography Open Database", "before_relaxation": {"space_group": "Cmce", "cell": {"a": 7.255, "b": 4.795, "c": 9.78}, "sites": [["I", "8f", 0, 0.15, 0.117]]}}, "measured": ["Measured at an unlisted temperature: a = 7.255 Å, b = 4.795 Å and c = 9.780 Å (Harris et al., Journal of the American Chemical Society, 1928; COD 1010091). Cells that old were often given in kX units, and so may be 0.2% too short. The relaxed volume is 5.5% smaller. In the measured cell, the relaxed fractional coordinates put every atom within 0.12 Å of its measured place."], "notes_on_the_results": {"notes": ["Relaxed I: space group Cmce, 4 atoms in the primitive cell, 40.20 Å³ per atom, 5.24 g/cm³", "Neighbours: I has 3 I (1 at 2.83 and 2 at 3.35 Å).", "The strongest bonds, judged by their lengths, form separate I₂ groups, and the shortest contact between those is I–I at 3.35 Å.", "Formation energy: 0.000 eV per atom, from solid I₂ (space group Cmce).", "Magnetism: no moments survive from a start with parallel spins.", "Band gap (rev-vdW-DF2): 0.79 eV, indirect, from the zone-boundary point k = (0.5, 0.5, 0.5) to a point near k = (1, 0.13, 0). The least direct gap is 1.09 eV, at a point near k = (0, 0.1, 0). Spin–orbit coupling, which is left out, may narrow this gap. In our tests on 207 iodides, pooled over methods from PBE and r²SCAN to hybrids and G₀W₀, it took 0.2 eV off the gap in the median, and up to 0.5. Here k is in the reciprocal axes of the conventional cell."]}, "run_times": {"this_calculation": ["VASP, rev-vdW-DF2 single point (4 atoms, 32 k-points, spin-polarised, light settings): 23 s on 16 vCPUs (AMD EPYC).", "The learned potential PET-OMat, finite-difference Hessian to precondition DFT's relaxation, 3 runs (4 atoms): 9 s each on 4 vCPUs (AMD EPYC), summing to 27 s.", "VASP, rev-vdW-DF2 relaxation, 3 runs (4 atoms): from 69 s (32 k-points, 5 steps) to 2.0 min (64 k-points, 6 steps) on 16 vCPUs, summing to 4.8 min.", "VASP, rev-vdW-DF2 single point with band energies (4 atoms, 147 k-points, bands at 232 k-points): 79 s on 16 vCPUs (Intel Xeon).", "Together these used 1.8 vCPU-hours."]}}